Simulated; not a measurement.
{"formula": "In4AtBr3", "space_group": "Cmmm", "property": "effective masses", "method": {"name": "r²SCAN+rVV10 without spin–orbit coupling or phonons, as the bare bands' conductivity masses, averaged over each edge's carriers at 300 K", "program": "The DFT code and BoltzTraP2 26.3.1", "known_error": "Without spin–orbit coupling, masses in compounds of Tl, Pb, Bi, Po or At can be far off, and in our tests on two lead chalcogenides were about four times the measured ones or more."}, "notes": ["A carrier's mass is the harmonic mean over directions.", "The distance to the next band is the least at one k-point, among the states within 0.1 eV of the edge.", "Spin–orbit coupling on its heavy atoms can change the masses markedly.", "The remaining notes are on the crystal's structure and ground state.", "Nearly all the compounds of At from which the hull is built are copies of like elements' compounds, so a missing competing phase is likelier than usual.", "Spin–orbit coupling, left out unless a result names it, is strong in At. In our r²SCAN tests it raised four astatides' formation energies by 0.2 eV per At atom, lowered KAtF₄'s by as much, and narrowed the astatides' gaps by up to 0.9 eV.", "With spin–orbit coupling a gap in r²SCAN+rVV10 is usually too narrow, so it needn't be nearer the real one than the gap without."], "caution": "The crystal's structure or ground state is in some doubt; see the notes after the results.", "structure": {"cell": {"a": 9.301, "b": 13.334, "c": 4.769}, "sites": [["In", "4g", 0.2338, 0, 0], ["In", "4j", 0, 0.2425, 0.5], ["At", "2c", 0.5, 0, 0.5], ["Br", "2d", 0, 0, 0.5], ["Br", "4e", 0.25, 0.25, 0]], "relaxed_in": "r²SCAN+rVV10", "starting_structure": "a guess, made by putting other elements into another crystal's structure, with its cell estimated from like compounds, by learned potentials and a fit to DFT's volumes"}, "values": {"electron_mass_mₑ": 0.3, "electron_masses_by_direction_mₑ": {"along a": 0.28, "along b": 0.3, "along c": 0.33}, "electron_density_of_states_mass_mₑ": 0.34, "effective_density_of_conduction_states_at_300_K_per_cm3": 5.1e+18, "conduction_bottom_at": "Γ", "distance_to_the_next_conduction_band_eV": 0.08, "hole_mass_mₑ": 0.24, "hole_masses_by_direction_mₑ": {"along c": 0.2, "along a": 0.2, "along b": 0.38}, "hole_density_of_states_mass_mₑ": 0.32, "effective_density_of_valence_states_at_300_K_per_cm3": 4.5e+18, "valence_top_at": "Γ", "distance_to_the_next_valence_band_eV": 0.11}, "ground_state": {"method": "r²SCAN+rVV10", "program": "dft", "energy_above_hull_meV_per_atom": 79, "magnetic_order": "none"}, "notes_on_the_results": {"notes": ["The remaining notes are on the crystal's structure and ground state.", "At its size, the gap in r²SCAN+rVV10 is typically 20 to 40% too narrow, by our tests, and can be under half the real one."]}, "run_times": {"this_property": ["r²SCAN+rVV10 single point with band energies (8 atoms, 80 k-points, bands at 42 k-points): 48 s on 4 vCPUs (Intel Xeon).", "r²SCAN+rVV10 single point with band energies, 5 runs (8 atoms, 80 k-points): from 13 s (bands at 134 k-points) to 35 s (bands at 320 k-points) on 16 vCPUs (Intel Xeon), summing to 1.9 min.", "BoltzTraP2, band interpolation and Boltzmann transport (8 atoms, 4 bands, 509 irreducible k-points): 11 s on 4 vCPUs (AMD EPYC).", "Together these used 34 vCPU-minutes."]}}